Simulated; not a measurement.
{"formula": "CrMn3Ga2C2", "space_group": "P3m1", "property": "orbital make-up of the electronic states", "method": {"name": "r²SCAN, with Löwdin's projections of the states", "program": "our DFT code", "known_error": "In our tests on 61 crystals, our DFT code and VASP agreed within 0.05 eV on a centre and 1 point on a share nine times in ten, but another choice of orbitals often changes a share by 10 to 60% of itself, and typically moves a centre by 0.1 eV, or by 0.3 for an early metal's d and 0.7 for a metal's p."}, "notes": ["Our DFT code projects the states on free atoms' orbitals, made orthogonal by Löwdin's method, and our own script averages over energy, so counts and shares are approximate.", "A shell's centre is the mean energy of the middle 80% of its filled states, over all its element's atoms, and its marks are the means around their 10% and 90% points. Its count includes its share of the bonds, so a formally empty shell has one too.", "Energies are from the Fermi level, and states are counted down to −12 eV, or −17 for Cr 3d, Ga 4s, Ga 4p and C 2p. A shell may have gaps between its marks, so its centre is a mean and needn't be a level. Weight in a distant band can pull a mark far out, and the centre too.", "Densities of states are of both spins, and are converged to about 5%, except beside narrow peaks and in dips. Those at the Fermi level are averaged over about 0.1 eV, so beside a steep edge they take in its tail.", "The rest of the states lies in shells that aren't named, such as most elements' outer s, or in no orbital, as between the atoms. Most metals' empty p shells aren't projected on, so their neighbours' counts and shares take in part of that weight.", "The remaining notes are on the crystal's structure and ground state.", "r²SCAN puts the magnetic metals Cr, Fe and Co too low in energy beside many of their compounds, so one that has been made can seem unstable, most of all where that element is among its competing phases.", "r²SCAN can give a metal moments that are too large, or that the real one lacks, and can choose the wrong order."], "structure": {"cell": {"a": 2.904, "c": 12.531}, "sites": [["Cr", "1a", 0, 0, 0], ["Mn", "1a", 0, 0, 0.3288], ["Mn", "1b", "1/3", "2/3", 0.4989], ["Mn", "1b", "1/3", "2/3", 0.827], ["Ga", "1a", 0, 0, 0.6632], ["Ga", "1b", "1/3", "2/3", 0.1638], ["C", "1c", "2/3", "1/3", 0.4132], ["C", "1c", "2/3", "1/3", 0.9156]], "relaxed_in": "r²SCAN", "starting_structure": "a calculated one from the Open Quantum Materials Database"}, "values": {"filled_shells": {"Cr 3d": {"electrons_per_atom": 5.1, "centre_eV": -2.53, "lower_mark_eV": -6.5, "upper_mark_eV": -0.5}, "Mn 3d": {"electrons_per_atom": 5.6, "centre_eV": -2.94, "lower_mark_eV": -5.6, "upper_mark_eV": -1.0}, "Ga 4s": {"electrons_per_atom": 1.2, "centre_eV": -6.81, "lower_mark_eV": -10.0, "upper_mark_eV": -3.0}, "Ga 4p": {"electrons_per_atom": 2.3, "centre_eV": -3.88, "lower_mark_eV": null, "upper_mark_eV": -1.2}, "C 2p": {"electrons_per_atom": 3.3, "centre_eV": -5.17, "lower_mark_eV": -7.0, "upper_mark_eV": -3.0}}, "states_at_the_fermi_level_per_eV_per_atom": 0.33, "mean_states_per_eV_per_atom_in_ranges_from_the_fermi_level": {"−1.5 to 0 eV": 0.52, "−0.3 to 0 eV": 0.38, "0 to 0.3 eV": 0.49, "0 to 1.5 eV": 0.54}, "shares_at_the_fermi_level_percent": {"Mn 3d": 52, "Cr 3d": 29, "Ga 4p": 8, "C 2p": 5, "Ga 4s": 1, "the rest": 5}, "states_at_the_fermi_level_per_eV_per_atom_of_its_element": {"Cr 3d": 0.74, "Mn 3d": 0.45, "Ga 4s": 0.019, "Ga 4p": 0.11, "C 2p": 0.065}}, "ground_state": {"method": "r²SCAN", "program": "our DFT code", "energy_above_hull_meV_per_atom": 7, "magnetic_order": "antiferromagnetic"}, "notes_on_the_results": {"notes": ["Part of Ga 4p lies far down, among the s bands, which pull its lower mark down to −8.6 eV, so that isn't given as a value.", "Within 1.5 eV of the Fermi level the density of states, per eV and atom and averaged over about 0.1 eV, is highest (0.89) at −1.30 eV. It stays above half of that from −2.98 to −0.78 eV, which reaches beyond those 1.5 eV. Within 1.5 eV of the Fermi level it is lowest (0.32) at +0.05 eV."]}, "run_times": {"this_property": ["Our DFT code, r²SCAN single point with density of states (16 atoms, 588 k-points, 2,028-point k-mesh for the density of states, spin-polarised): 75 s on 16 vCPUs (AMD EPYC)."]}}